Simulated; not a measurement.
{"formula": "InSb", "space_group": "F-43m", "property": "relaxed structure and ground state", "method": {"name": "r²SCAN0", "program": "dft", "in_general": "The crystal is relaxed with density functional theory in a plane-wave PAW code, using r²SCAN0, a hybrid of r²SCAN with a quarter of exact exchange, with spin. DFT starts from a learned potential's guess (PET-MAD or PET-OMat) where that lies near the starting structure, and from the starting structure too where the guess goes far. A few collinear magnetic orders are tried wherever a moment survives, and the relaxation keeps the starting symmetry unless such an order lowers it. All this is at 0 K, for perfectly ordered crystals, without zero-point energy, spin–orbit coupling, a Hubbard U or long-range dispersion forces. Here r²SCAN relaxes each crystal first and searches its magnetic orders. r²SCAN0 then relaxes it again on a coarser k-mesh, and its energy is corrected to the usual mesh by the change that r²SCAN shows between the two. In HSE06, where we tested it, that leaves an error of about 2 meV per atom in an insulator, and up to 20 in a metal. Where both functionals give a crystal no moments and a gap of over 0.15 eV, and r²SCAN shows that the coarser mesh displaces its structure, that is corrected in the same way.", "caveats": ["r²SCAN0 is meant for wide gaps. In our tests, those that it put under 5 eV were 0.8 eV too wide on average."]}, "structure": {"cell": {"a": 6.502}, "sites": [["In", "4a", 0, 0, 0], ["Sb", "4c", 0.25, 0.25, 0.25]], "relaxed_in": "r²SCAN0", "starting_structure": "a measured one from the Crystallography Open Database", "before_relaxation": {"space_group": "F-43m", "cell": {"a": 6.487}, "sites": [["In", "4a", 0, 0, 0], ["Sb", "4c", 0.25, 0.25, 0.25]]}}, "values": {"volume_Å3_per_atom": 34.36, "density_g_per_cm3": 5.72, "formation_energy_eV_per_atom": -0.346, "band_gap_eV": 1.2, "least_direct_gap_eV": 1.2, "magnetic_order": "none"}, "measured": ["Measured at an unlisted temperature: a = 6.478 Å (Wyckoff, Crystal Structures, volume 1, 1963; COD 9008853). The relaxed volume is 1.1% larger.", "The calculation began from the structure of COD 1538815 (Kolm et al., Physical Review 108, 965, 1957)."], "notes_on_the_results": {"notes": ["Relaxed InSb: space group F-43m, 2 atoms in the primitive cell, 34.36 Å³ per atom, 5.72 g/cm³", "Neighbours: In has 4 Sb at 2.82 Å [tetrahedron]. Sb has 4 In at 2.82 Å [tetrahedron].", "Formation energy: −0.346 eV per atom, from tetragonal In (space group I4/mmm) and rhombohedral Sb (space group R-3m).", "Magnetism: no moments.", "r²SCAN had relaxed the crystal to 35.23 Å³ per atom.", "Band gap (r²SCAN0): 1.20 eV, direct, at Γ. On this structure r²SCAN's gap is 0.17 eV, and direct. r²SCAN0 is meant for wide gaps. In our tests, those that it put under 5 eV were 0.8 eV too wide on average."]}, "run_times": {"this_calculation": ["r²SCAN single point, 5 runs (2 atoms): from 2 s (9×9×9 k-mesh, light settings) to 6 s (15×15×15 k-mesh) on 4 vCPUs (Intel Xeon), summing to 18 s.", "r²SCAN relaxation, 3 runs (2 atoms): from 6 s (11×11×11 k-mesh, 2 steps) to 13 s (11×11×11 k-mesh, 4 steps) on 4 vCPUs (Intel Xeon), summing to 28 s.", "r²SCAN0 relaxation (2 atoms, 9×9×9 k-mesh, 5 steps): 2.3 min on 16 vCPUs (Intel Xeon).", "r²SCAN single point with band energies, 3 runs (2 atoms, 7×7×7 k-mesh): from 1 s (bands at 2 k-points) to 4 s (bands at 72 k-points) on 4 vCPUs (Intel Xeon), summing to 7 s.", "r²SCAN0 single point (2 atoms, 6×6×6 k-mesh): 5 s on 16 vCPUs (Intel Xeon).", "Together these used 42 vCPU-minutes."]}}